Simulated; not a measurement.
{"material": "amorphous SiO₂/largely crystalline HfO₂ with an oxide layer of 50% Nb and 50% Sn", "family": "dipole layers between amorphous silica and largely crystalline hafnia", "design": {"dopant": "Sn", "codopant": "Nb", "share": 50}, "added_cations_1e14_per_cm2": {"Nb": 3.63, "Sn": 3.63}, "method": "Learned potentials made this structure. NEP89 quenched the two films, and PET-MAD relaxed them, and then, with every mass set to 25 u, melted the middle of the stack at 5000 K, held it at 3200 K for 4.5 ps, cooled it to 1400 K in 9 ps and then to 100 K, and relaxed it. r²SCAN at 500 eV (PAW, Γ point, dipole correction) then relaxed it for up to 12 steps, towards 0.12 eV/Å. Atoms tagged 0 stayed where the potentials put them, and those tagged 2 moved as one body. The undoped stacks' and crystalline oxides' values were calculated beforehand in the DFT code, with the same PAW files. A threshold shift is the vacuum step of a blank, which is the same stack with a layer of HfO₂, less this stack's.", "check_against_measurements": "This method missed its check: for six elements, differences between mean shifts were 0.32 V off, where 0.25 was allowed and predicting no change gives 0.44. That supports a large change's direction, and not its size. The other quantities are unchecked. No measured shift was compared for Nb. No measured shift was compared for Sn.", "limits": "There is no silicon channel, gate metal or fixed charge, and the layer was put at the interface by hand. The potentials have no explicit long-range electrostatics. PET-MAD's energies favour large dipoles more than r²SCAN's do, so it probably exaggerates differences between layers. The slab's free faces can set its gap. The melt's height is fixed by an assumed volume for each oxide, which the added thickness mostly repeats.", "note": "This is one small glass. Its step scatters from glass to glass by 0.6 to 1.2 V, depending on the layer, so only the mean of many is a prediction. A state's shares are as the DFT code divides it among the atoms, and another division would give other shares.", "zero_of_the_shifts": "The blank only adds HfO₂ to HfO₂, which should shift nothing, yet its vacuum step lies 0.26 ± 0.05 V from that of the stack with no layer, for an unknown cause. So the zero of these shifts is unsure by about that much, and those from the blank were mostly more negative than the measured ones. This layer's mean shift is negative from the blank and positive from the stack with no layer, so the calculation doesn't show which way it moves a threshold.", "threshold_shift_of_all_cells_V": {"mean": -0.095, "standard_error": 0.073, "cells": 119, "mean_from_the_stack_with_no_layer": 0.182}, "r2SCAN": {"vacuum_step_hafnia_less_silica_eV": -0.406, "slab_gap_eV": 2.732, "highest_filled_state_shares": {"Si": 0.0, "O": 0.96, "Hf": 0.04, "Nb": 0.0, "Sn": 0.0}, "lowest_empty_state_shares": {"Si": 0.06, "O": 0.56, "Hf": 0.02, "Nb": 0.04, "Sn": 0.31}, "threshold_shift_V": -1.195, "largest_force_left_eV_per_angstrom": 0.077, "dopants": {"Nb": {"effective_coordination_number": 5.0, "oxygen_bond_angstrom": 1.937, "share_of_its_oxygens_on_Si": 0.05, "share_of_its_oxygens_on_Hf": 0.85}, "Sn": {"effective_coordination_number": 5.02, "oxygen_bond_angstrom": 2.021, "share_of_its_oxygens_on_Si": 0.5, "share_of_its_oxygens_on_Hf": 0.45}}, "Si_O_Si_bridges": 41, "oxygens_on_one_Si": 14, "O_O_bonds": 0}, "structure_from_the_learned_potentials": {"cell_angstrom": [10.5, 10.5, 29.0], "elements": "Si Si Si Si O Si O O O O O O O O Si O Si O O O O Si Si O Si O Si Si O Si O Si O O Si O O Si Si O Si O O O Si O Si O O O O O O O O Si O O O Si O O O O O O Si O O O Si O O O O Hf Hf Hf O O Hf O Hf O Hf O O Hf O O Hf Hf O O Hf Hf O O Hf Hf O O O O Hf O O Hf O Hf O O Hf O O O O O O O Hf O O O O Hf Hf O O O O O Hf Hf O O O O O O O O Hf Hf Nb O Sn O O Sn O O Nb O Sn O O Nb Sn O O O O Nb O O O O O O", "tags": "10110101010010101001100110010000001010010001110011011111001011010101111012222222211112211112212111111122111221212121221211121121221112221212222211111111111111111111111111", "positions_angstrom": [[5.626, 0.414, 11.434], [0.029, 0.477, 6.1], [7.132, 2.939, 10.785], [1.436, 1.091, 9.811], [0.359, 4.674, 5.46], [0.691, 3.82, 11.094], [9.82, 3.483, 7.482], [9.198, 3.19, 14.439], [0.684, 6.24, 7.67], [6.503, 9.694, 12.148], [0.181, 1.954, 5.448], [3.672, 9.9, 7.752], [10.221, 7.395, 9.97], [10.15, 7.222, 5.471], [4.749, 3.947, 9.332], [7.643, 7.976, 5.549], [10.322, 6.09, 9.028], [6.54, 6.491, 7.347], [8.519, 3.264, 5.18], [4.986, 10.399, 10.045], [1.195, 7.837, 12.04], [5.299, 6.483, 8.359], [2.772, 0.63, 7.15], [5.294, 9.899, 15.158], [9.988, 2.245, 13.328], [7.267, 3.893, 7.402], [9.726, 9.904, 8.62], [5.292, 5.577, 13.77], [4.418, 3.445, 7.851], [9.18, 8.419, 5.976], [9.658, 9.838, 5.3], [4.358, 3.107, 6.281], [4.987, 6.878, 5.269], [2.139, 1.494, 8.378], [3.322, 4.964, 11.675], [1.559, 10.446, 6.308], [3.343, 9.109, 12.739], [0.732, 6.16, 6.04], [6.57, 6.749, 5.759], [5.177, 7.992, 8.964], [3.713, 6.039, 5.931], [9.44, 8.628, 7.595], [3.912, 6.239, 7.535], [5.675, 2.904, 10.065], [4.182, 9.249, 9.189], [3.358, 6.575, 11.572], [8.556, 4.02, 8.357], [9.779, 0.637, 7.544], [4.701, 1.155, 12.512], [7.811, 6.601, 18.217], [2.232, 6.563, 5.538], [0.659, 2.43, 10.278], [5.571, 5.348, 9.438], [9.25, 8.616, 12.129], [8.314, 3.147, 9.694], [10.184, 7.447, 11.618], [7.074, 5.351, 5.109], [8.817, 5.601, 8.68], [1.897, 4.291, 12.093], [9.993, 3.36, 5.871], [0.485, 4.956, 9.988], [2.356, 0.761, 11.088], [3.708, 4.437, 5.583], [0.529, 10.239, 9.562], [3.584, 1.677, 6.192], [4.308, 5.845, 14.989], [7.146, 3.866, 5.777], [3.439, 4.219, 10.221], [2.965, 8.701, 10.122], [8.45, 10.005, 9.601], [2.726, 8.074, 11.618], [5.812, 2.971, 5.547], [2.756, 4.999, 17.861], [0.648, 6.39, 23.838], [7.651, 6.39, 23.831], [4.151, 10.271, 22.361], [5.9, 2.436, 23.461], [7.65, 10.273, 22.362], [5.9, 3.906, 22.068], [9.402, 6.435, 21.876], [9.399, 2.435, 23.468], [6.715, 1.91, 15.607], [6.331, 8.665, 14.04], [0.908, 2.8, 16.844], [8.503, 4.844, 13.371], [5.902, 6.434, 21.876], [9.401, 3.906, 22.077], [6.108, 6.352, 19.617], [8.824, 6.004, 15.08], [6.484, 7.634, 15.83], [9.45, 0.918, 19.677], [7.651, 5.021, 22.358], [7.646, 3.583, 23.888], [7.469, 9.938, 17.002], [0.651, 5.023, 22.364], [4.894, 1.238, 15.991], [4.094, 0.182, 20.258], [7.711, 5.323, 20.306], [10.473, 6.329, 16.197], [2.255, 1.012, 19.79], [2.176, 10.291, 18.187], [7.966, 4.136, 16.82], [2.397, 1.186, 21.879], [2.399, 9.159, 22.077], [9.455, 6.184, 19.594], [0.632, 10.317, 20.258], [1.455, 7.447, 17.256], [0.648, 10.273, 22.364], [5.902, 1.183, 21.878], [3.082, 6.375, 16.416], [2.396, 6.437, 21.88], [0.49, 4.99, 20.19], [4.15, 5.022, 22.36], [2.93, 2.837, 19.186], [4.152, 6.388, 23.834], [7.329, 3.904, 12.018], [9.399, 9.158, 22.072], [4.151, 3.581, 23.887], [3.93, 8.069, 16.886], [5.901, 9.155, 22.072], [5.858, 0.869, 19.692], [4.352, 2.99, 16.78], [5.505, 5.472, 17.7], [0.65, 1.141, 23.839], [10.415, 7.908, 19.384], [5.62, 8.873, 17.292], [2.4, 2.435, 23.464], [0.994, 1.675, 13.727], [7.649, 8.832, 23.889], [0.647, 8.833, 23.889], [7.631, 0.105, 20.213], [5.72, 2.75, 19.212], [1.15, 3.903, 18.58], [2.399, 7.686, 23.465], [4.151, 8.83, 23.888], [0.65, 3.583, 23.891], [9.81, 10.292, 18.037], [7.65, 1.14, 23.838], [4.517, 5.12, 20.051], [4.149, 1.139, 23.833], [2.4, 3.908, 22.075], [9.4, 1.186, 21.882], [5.901, 7.684, 23.461], [9.399, 7.684, 23.462], [0.752, 9.004, 18.088], [0.733, 9.787, 15.982], [1.172, 1.193, 15.811], [0.482, 2.245, 19.556], [5.135, 0.368, 17.764], [2.853, 0.559, 12.967], [4.531, 4.603, 12.683], [8.365, 1.939, 18.233], [8.27, 2.405, 16.448], [7.024, 1.317, 11.183], [8.419, 10.227, 11.534], [5.768, 8.243, 19.153], [6.636, 4.913, 14.458], [8.982, 9.707, 16.042], [7.148, 5.866, 16.41], [10.235, 5.234, 17.826], [3.074, 1.03, 14.941], [8.184, 9.295, 14.396], [9.608, 8.072, 16.716], [4.432, 3.922, 18.458], [10.04, 3.508, 12.235], [9.59, 6.106, 12.287], [9.193, 1.048, 12.707], [1.543, 5.918, 15.19], [5.848, 6.962, 13.127], [9.524, 1.096, 15.638]]}, "structure_after_r2SCAN": {"cell_angstrom": [10.5, 10.5, 29.0], "elements": "Si Si Si Si O Si O O O O O O O O Si O Si O O O O Si Si O Si O Si Si O Si O Si O O Si O O Si Si O Si O O O Si O Si O O O O O O O O Si O O O Si O O O O O O Si O O O Si O O O O Hf Hf Hf O O Hf O Hf O Hf O O Hf O O Hf Hf O O Hf Hf O O Hf Hf O O O O Hf O O Hf O Hf O O Hf O O O O O O O Hf O O O O Hf Hf O O O O O Hf Hf O O O O O O O O Hf Hf Nb O Sn O O Sn O O Nb O Sn O O Nb Sn O O O O Nb O O O O O O", "tags": "10110101010010101001100110010000001010010001110011011111001011010101111012222222211112211112212111111122111221212121221211121121221112221212222211111111111111111111111111", "positions_angstrom": [[5.553, 0.371, 11.472], [0.029, 0.477, 6.1], [7.078, 2.866, 10.733], [1.437, 1.024, 9.785], [0.359, 4.674, 5.46], [0.661, 3.67, 11.052], [9.82, 3.483, 7.482], [9.247, 2.905, 14.387], [0.684, 6.24, 7.67], [6.429, 9.624, 12.125], [0.181, 1.954, 5.448], [3.672, 9.9, 7.752], [10.326, 7.307, 9.946], [10.15, 7.222, 5.471], [4.72, 3.965, 9.323], [7.643, 7.976, 5.549], [10.35, 6.007, 9.022], [6.54, 6.491, 7.347], [8.519, 3.264, 5.18], [4.908, 10.36, 10.089], [0.963, 8.065, 12.04], [5.299, 6.483, 8.359], [2.772, 0.63, 7.15], [5.398, 9.586, 14.983], [10.095, 1.987, 13.306], [7.267, 3.893, 7.402], [9.726, 9.904, 8.62], [5.368, 5.377, 13.594], [4.418, 3.445, 7.851], [9.18, 8.419, 5.976], [9.658, 9.838, 5.3], [4.358, 3.107, 6.281], [4.987, 6.878, 5.269], [2.139, 1.494, 8.378], [3.222, 4.909, 11.612], [1.559, 10.446, 6.308], [3.233, 9.05, 12.686], [0.732, 6.16, 6.04], [6.57, 6.749, 5.759], [5.159, 7.985, 8.977], [3.713, 6.039, 5.931], [9.44, 8.628, 7.595], [3.912, 6.239, 7.535], [5.599, 2.875, 10.093], [4.127, 9.214, 9.204], [3.026, 6.511, 11.644], [8.556, 4.02, 8.357], [9.779, 0.637, 7.544], [4.652, 1.087, 12.585], [7.885, 6.24, 18.039], [2.232, 6.563, 5.538], [0.568, 2.303, 10.215], [5.592, 5.335, 9.423], [8.786, 8.247, 11.811], [8.255, 3.083, 9.64], [10.083, 7.345, 11.565], [7.074, 5.351, 5.109], [8.817, 5.601, 8.68], [1.895, 4.069, 12.03], [9.993, 3.36, 5.871], [0.438, 4.816, 9.958], [2.396, 0.757, 11.035], [3.708, 4.437, 5.583], [0.563, 10.156, 9.519], [3.584, 1.677, 6.192], [4.419, 5.616, 14.842], [7.146, 3.866, 5.777], [3.365, 4.32, 10.094], [2.892, 8.606, 10.084], [8.449, 10.066, 9.576], [2.534, 8.062, 11.597], [5.812, 2.971, 5.547], [2.849, 4.609, 17.644], [0.748, 5.942, 23.596], [7.752, 5.942, 23.589], [4.251, 9.823, 22.118], [6.0, 1.988, 23.219], [7.751, 9.825, 22.12], [6.001, 3.458, 21.826], [9.503, 5.987, 21.633], [9.5, 1.987, 23.225], [6.913, 1.491, 15.409], [6.459, 8.391, 13.881], [0.863, 2.431, 16.706], [8.621, 4.613, 13.292], [6.002, 5.986, 21.633], [9.502, 3.458, 21.835], [6.192, 6.013, 19.429], [8.926, 5.72, 14.99], [6.615, 7.34, 15.649], [9.554, 0.585, 19.47], [7.751, 4.573, 22.116], [7.747, 3.135, 23.646], [7.59, 9.609, 16.826], [0.751, 4.575, 22.121], [5.032, 0.939, 15.776], [4.188, -0.249, 19.995], [7.772, 4.879, 20.064], [10.588, 6.059, 16.094], [2.389, 0.654, 19.549], [2.119, 10.233, 17.752], [7.923, 3.777, 16.631], [2.498, 0.738, 21.636], [2.5, 8.711, 21.835], [9.506, 5.746, 19.401], [0.794, 9.853, 19.937], [1.571, 7.096, 17.281], [0.749, 9.825, 22.122], [6.003, 0.735, 21.636], [3.197, 6.089, 16.29], [2.497, 5.989, 21.638], [0.574, 4.6, 19.974], [4.251, 4.574, 22.117], [3.044, 2.444, 18.902], [4.252, 5.94, 23.591], [7.347, 3.845, 11.942], [9.5, 8.71, 21.83], [4.252, 3.133, 23.644], [4.001, 7.814, 16.696], [6.002, 8.707, 21.829], [5.968, 0.478, 19.484], [4.636, 2.745, 16.529], [5.539, 5.207, 17.507], [0.75, 0.693, 23.596], [10.346, 7.548, 19.257], [5.716, 8.566, 17.095], [2.501, 1.987, 23.222], [1.098, 1.483, 13.688], [7.749, 8.384, 23.646], [0.748, 8.385, 23.647], [7.749, -0.287, 19.972], [5.791, 2.367, 19.053], [1.255, 3.528, 18.386], [2.5, 7.238, 23.223], [4.251, 8.382, 23.645], [0.751, 3.135, 23.649], [9.894, 10.0, 17.815], [7.751, 0.692, 23.595], [4.614, 4.751, 19.833], [4.25, 0.691, 23.59], [2.501, 3.46, 21.832], [9.5, 0.738, 21.639], [6.001, 7.236, 23.219], [9.5, 7.236, 23.219], [0.731, 8.626, 18.015], [0.756, 9.312, 15.764], [1.329, 0.684, 15.99], [0.629, 1.871, 19.442], [5.247, 0.062, 17.536], [2.773, 0.477, 12.951], [4.52, 4.514, 12.488], [8.503, 1.655, 18.096], [8.416, 2.083, 16.28], [6.97, 1.266, 11.209], [8.333, 10.089, 11.506], [5.867, 7.909, 18.945], [6.712, 4.698, 14.285], [9.1, 9.373, 15.854], [7.192, 5.544, 16.247], [10.318, 4.851, 17.621], [3.119, 0.702, 14.957], [8.324, 9.025, 14.183], [9.696, 7.754, 16.694], [4.55, 3.556, 18.248], [10.056, 3.299, 12.23], [9.72, 5.936, 12.258], [9.381, 0.773, 12.575], [1.656, 5.736, 15.054], [5.914, 6.746, 12.921], [9.671, 0.733, 15.478]]}, "run_times": ["melt and quench of 2 cells with the learned potential PET-MAD, 64 runs (170 atoms): 2,131 to 8,545 s each on 4 vCPUs (AMD EPYC, Intel Xeon).", "r²SCAN relaxation, 128 runs (170 atoms): 104 to 881 s each on 16 vCPUs (AMD EPYC, Intel Xeon).", "HSE06 single point, 3 runs (170 atoms): 659 to 1,040 s each on 16 vCPUs (AMD EPYC, Intel Xeon)."]}